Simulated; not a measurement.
{"formula": "Cu2GeS3", "space_group": "Cc", "property": "relaxed structure and ground state", "method": {"name": "revPBE", "program": "dft", "in_general": "The crystal is relaxed with density functional theory in a plane-wave PAW code, using revPBE, a GGA functional, with spin. DFT starts from a learned potential's guess (PET-MAD or PET-OMat) where that lies near the starting structure, and from the starting structure too where the guess goes far. A few collinear magnetic orders are tried wherever a moment survives, and the relaxation keeps the starting symmetry unless such an order lowers it. All this is at 0 K, for perfectly ordered crystals, without zero-point energy, spin–orbit coupling, a Hubbard U or long-range dispersion forces."}, "values": {"volume_Å3_per_atom": 19.4, "density_g_per_cm3": 4.22, "formation_energy_eV_per_atom": -0.275, "band_gap_eV": 0.08, "least_direct_gap_eV": 0.12, "magnetic_order": "none"}, "structure": {"cell": {"a": 6.549, "b": 11.42, "c": 6.592, "beta": 109.16}, "sites": [["Cu", "4a", 0, 0.084, 0], ["Cu", "4a", 0.0079, 0.2514, 0.4995], ["Ge", "4a", 0.0216, 0.4124, 0.0183], ["S", "4a", 0.3814, 0.0831, 0.1319], ["S", "4a", 0.3841, 0.2478, 0.6277], ["S", "4a", 0.3869, 0.4152, 0.126]], "relaxed_in": "revPBE", "starting_structure": "a calculated one from the Materials Project", "before_relaxation": {"space_group": "Cc", "cell": {"a": 6.418, "b": 11.203, "c": 6.44, "beta": 109.07}, "sites": [["Cu", "4a", 0, 0.085, 0], ["Cu", "4a", 0.0053, 0.2519, 0.5002], ["Ge", "4a", 0.0206, 0.4126, 0.0192], ["S", "4a", 0.3801, 0.0823, 0.1335], ["S", "4a", 0.3818, 0.2471, 0.6272], ["S", "4a", 0.3846, 0.4156, 0.1247]]}}, "notes_on_the_results": {"notes": ["Relaxed Cu₂GeS₃: space group Cc, 12 atoms in the primitive cell, 19.40 Å³ per atom, 4.22 g/cm³", "Neighbours: Cu1 has 4 S at 2.31 to 2.36 Å [CuS₄ tetrahedron]. Cu2 has 4 S (2 at 2.32, 1 at 2.33 and 1 at 2.34 Å) [CuS₄ tetrahedron]. Ge has 4 S (2 at 2.26, 1 at 2.38 and 1 at 2.41 Å) [GeS₄ tetrahedron, angles 105 to 114°]. S1 has 2 Cu at 2.34 and 2.36 Å and 2 Ge at 2.38 and 2.41 Å. S2 has 1 Ge at 2.26 Å and 3 Cu (2 at 2.32 and 1 at 2.33 Å). S3 has 1 Ge at 2.26 Å and 3 Cu (1 at 2.31, 1 at 2.32 and 1 at 2.33 Å). The shortest Cu–Ge distance is 3.66 Å, Cu–Cu 3.73 Å and Ge–Ge 3.86 Å.", "Formation energy: −0.275 eV per atom, from fcc Cu (space group Fm-3m), Ge (space group Fd-3m) and orthorhombic S₈ (space group Fddd).", "Magnetism: no moments survive from a start with parallel spins.", "Band gap (revPBE): 0.08 eV, indirect, from a point near k = (0.12, 0.08, −0.02) to Γ. At their nearest, the two edges' k-points lie 0.12 Å⁻¹ apart. The least direct gap is 0.12 eV, at a point near k = (0.02, 0, 0). Here k is in the reciprocal axes of the conventional cell."]}, "run_times": {"this_calculation": ["revPBE single point, 5 runs (12 atoms): from 7 s (60 k-points, light settings) to 28 s (36 k-points, spin-polarised) on 4 vCPUs (AMD EPYC), summing to 86 s.", "revPBE relaxation (12 atoms, 100 k-points, 6 steps): 31 s on 16 vCPUs (AMD EPYC).", "revPBE single point with band energies (12 atoms, 96 k-points, bands at 151 k-points): 10 s on 16 vCPUs (AMD EPYC).", "revPBE single point with band energies, 4 runs (12 atoms, 96 k-points): from 10 s (bands at 17 k-points) to 12 s (bands at 27 k-points) on 4 vCPUs (AMD EPYC), summing to 45 s.", "Together these used 20 vCPU-minutes."]}}